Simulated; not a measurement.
{"formula": "BaSnTeO6", "space_group": "P-31c", "property": "lattice thermal conductivity", "of": {"temperature_K": 300}, "method": {"name": "the phonons' Boltzmann equation with three-phonon, four-phonon and isotope scattering, and wave-like tunnelling between branches, on forces from r²SCAN", "program": "The DFT code, phono3py 4.13 and FourPhonon 1.3, with our own scripts for the force constants", "known_error": "In our test of r²SCAN near 300 K on 44 crystals that are bonded in three dimensions, it lay typically 13% above single crystals' measured values and 50% above polycrystals', and one in ten was off by a factor of 2."}, "notes": ["The crystal is taken as perfectly ordered, and any mixing of its elements on one kind of site, as in a solid solution, would usually lower the conductivity, and greatly if their masses differ widely.", "The conductivity is a mean over directions, for the perfect lattice as it is at 0 K, whether or not that survives to this temperature.", "The force constants were fitted to the forces in 78 randomly displaced supercells, with Born charges found by perturbation theory with r²SCAN.", "The strongest bonds set the cubic forces' share, which says little of a loosely held atom.", "The carriers' medians are weighted by the heat that each mode carries, and that of the free path needn't be the product of the other two. These medians follow whichever modes still carry the heat, so more scattering can raise them.", "The carriers' speed along a direction is only its part that way, and the figures that name no direction are of the mean.", "Branches are counted from the lowest at each wavevector.", "The phonons' mesh has 405 wavevectors, and a listed mode's share of the heat is that of all its equivalent wavevectors together. The modes nearest Γ also stand for the longer waves that the mesh misses, so their shares, and those of the lowest frequencies, depend on the mesh.", "Tunnelling between branches is in the conductivity, and is left out of the shares of the heat and of the medians.", "Wavevectors q are in the reciprocal axes of the conventional cell.", "The values leave out spin–orbit coupling.", "The remaining notes are on the crystal's structure and ground state.", "The gap in r²SCAN is typically 20 to 30% too narrow, by our tests."], "caution": "Some of these results are doubtful; see the notes after them.", "values": {"conductivity_W_per_m_K": 6.2, "conductivity_by_axis_W_per_m_K": {"a": 7.5, "b": 7.5, "c": 3.6}, "isotopically_pure_conductivity_W_per_m_K": 6.3, "conductivity_in_100_nm_grains_W_per_m_K": 4.6, "conductivity_by_axis_within_one_100_nm_grain_W_per_m_K": {"a": 5.7, "b": 5.7, "c": 2.4}, "frequency_below_which_heat_is_carried_in_100_nm_grains_cm-1": {"50%": 71, "90%": 244}, "percent_of_heat_by_the_lowest_three_branches_in_100_nm_grains": 37, "lattice_thermal_diffusivity_mm2_per_s": 3.2, "isochoric_heat_capacity_MJ_per_m3_K": 1.96, "heat_carriers": {"median_free_path_nm": 30, "median_speed_km_per_s": 2.5, "median_lifetime_ps": 12, "percent_of_heat_capacity_that_carries_half_the_heat": 3.0}, "heat_carriers_along_the_best_direction": {"median_speed_km_per_s": 2.0, "median_lifetime_ps": 12, "percent_of_heat_capacity_that_carries_half_the_heat": 1.8}, "heat_carriers_along_the_worst_direction": {"median_speed_km_per_s": 1.8, "median_lifetime_ps": 15, "percent_of_heat_capacity_that_carries_half_the_heat": 0.75}, "frequency_below_which_heat_is_carried_cm-1": {"50%": 63, "90%": 201}, "percent_of_heat_by_frequency_cm-1": {"0 to 50": 30, "50 to 100": 46, "100 to 150": 9, "150 to 200": 5, "200 to 250": 3, "250 to 300": 4, "over 300": 3}, "percent_of_heat_by_branch": {"1": 14, "2": 16, "3": 16, "4": 11, "5": 9, "6": 6, "7 to 54": 29}, "modes_that_carry_the_most_heat": [{"branch": 3, "at": "q = (1/9, 0, 0)", "equivalent_wavevectors": 6, "frequency_cm-1": 48, "speed_km_per_s": 5.7, "lifetime_ps": 27, "percent_of_heat": 6.0}, {"branch": 4, "at": "q = (1/9, 0, 1/5)", "equivalent_wavevectors": 12, "frequency_cm-1": 52, "speed_km_per_s": 5.2, "lifetime_ps": 14, "percent_of_heat": 4.2}, {"branch": 3, "at": "q = (0, 0, 1/5)", "equivalent_wavevectors": 2, "frequency_cm-1": 25, "speed_km_per_s": 4.2, "lifetime_ps": 98, "percent_of_heat": 2.9}, {"branch": 2, "at": "q = (1/9, 0, 1/5)", "equivalent_wavevectors": 12, "frequency_cm-1": 28, "speed_km_per_s": 3.1, "lifetime_ps": 25, "percent_of_heat": 2.7}, {"branch": 1, "at": "q = (1/9, 0, 1/5)", "equivalent_wavevectors": 12, "frequency_cm-1": 25, "speed_km_per_s": 2.8, "lifetime_ps": 31, "percent_of_heat": 2.7}, {"branch": 5, "at": "q = (1/9, 0, 2/5)", "equivalent_wavevectors": 12, "frequency_cm-1": 62, "speed_km_per_s": 4.2, "lifetime_ps": 10, "percent_of_heat": 1.5}, {"branch": 2, "at": "q = (1/9, 0, 2/5)", "equivalent_wavevectors": 12, "frequency_cm-1": 39, "speed_km_per_s": 2.7, "lifetime_ps": 23, "percent_of_heat": 1.4}, {"branch": 2, "at": "q = (2/9, −1/9, 1/5)", "equivalent_wavevectors": 6, "frequency_cm-1": 38, "speed_km_per_s": 2.5, "lifetime_ps": 48, "percent_of_heat": 1.4}], "heat_capacity_weighted_anharmonic_linewidth_percent_of_frequency": 1.1, "cubic_forces_at_classical_thermal_displacements_percent_of_harmonic": 13, "four_phonon_percent_of_heat_carrying_phonons_scattering": 7, "tunnelling_percent_of_conductivity": 4}, "structure": {"cell": {"a": 5.353, "c": 11.553}, "sites": [["Ba", "2b", 0, 0, 0], ["Sn", "2c", "1/3", "2/3", 0.25], ["Te", "2d", "2/3", "1/3", 0.25], ["O", "12i", 0.0185, 0.3924, 0.6536]], "relaxed_in": "r²SCAN", "starting_structure": "a calculated one from the Alexandria database"}, "ground_state": {"method": "r²SCAN", "program": "dft", "energy_above_hull_meV_per_atom": 0, "magnetic_order": "none"}, "notes_on_the_results": {"notes": ["The conductivity would be 7% higher without four-phonon scattering, and unchanged in the relaxation-time approximation.", "Our own correction for the longest sound waves, which phono3py's mesh samples poorly, gives 9% of the conductivity.", "The grains' walls are taken to scatter every phonon. The conductivity in grains includes 0.23 W/(m K) of tunnelling, which was calculated again with the walls' scattering added to the modes' widths. The values by axis within one grain include tunnelling.", "Tunnelling isn't calculated again for the mean values without four-phonon scattering and with one isotope of each element, but is held at 0.23 W/(m K).", "By the fitted force constants, the lowest optical mode at Γ is 55 cm⁻¹, moving the atoms mostly perpendicular to c, with 37% of its kinetic energy on Te, 35% on Sn and 28% on O; and the lowest mode of the waves that double the cell, at A, is 34 cm⁻¹, moving the atoms mostly perpendicular to c, with 28% of its kinetic energy on Te, 26% on Sn, 26% on Ba and 21% on O. Under 40 cm⁻¹ the fit can be off by tens of cm⁻¹, and can hide a weak instability. A mode can be low because its atoms are heavy, so these shares needn't show which atom is held most loosely.", "A separate calculation of its harmonic spectrum, by frozen waves, found no imaginary mode at its own wavevectors."]}, "run_times": {"this_property": ["Drawing of randomly displaced supercells: 2 s on 4 vCPUs (Intel Xeon).", "r²SCAN single point, 62 runs: from 5 s (72 atoms, 4 k-points) to 27 s (72 atoms, 6 k-points) on 16 vCPUs (AMD EPYC), summing to 12 min.", "r²SCAN single point, 20 runs: from 16 s (54 atoms, 3 k-points) to 34 s (72 atoms, 3 k-points) on 4 vCPUs (AMD EPYC), summing to 8.5 min.", "r²SCAN DFPT permittivity and Born charges with their ground state (18 atoms, 48 k-points, further k-points of its own for the field's response): 36 s on 16 vCPUs (AMD EPYC).", "phono3py and FourPhonon, phonon Boltzmann transport with three-phonon scattering and randomly sampled four-phonon processes, after a fit of force constants to given forces (18 atoms, 405 three-phonon q-points): 3.6 min on 16 vCPUs (Intel Xeon).", "Together these used 4.8 vCPU-hours."]}}